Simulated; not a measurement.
{"formula": "UHTe2", "space_group": "R3m", "property": "effective masses", "method": {"name": "r²SCAN+rVV10 without spin–orbit coupling or phonons, as the bare bands' conductivity masses, averaged over each edge's carriers at 300 K", "program": "The DFT code and BoltzTraP2 26.3.1"}, "notes": ["A carrier's mass is the harmonic mean over directions.", "The distance to the next band is the least at one k-point, among the states within 0.1 eV of the edge.", "The masses are averaged over magnetic domains.", "The moments are held in their order, which a real crystal may have lost at 300 K. Another order, even of nearly the same energy, can halve or double a heavy mass.", "The magnetic cell is 4 times as large as the crystal's primitive cell. That folds the bands, so the next band can be the same one, brought from another wavevector.", "In reality an actinide's 5f bands are much changed by spin–orbit coupling and by correlation, which are left out, so the figures for any edge that is made of them are only a rough guide.", "The remaining notes are on the crystal's structure and ground state.", "A partly filled 5f shell has several states in r²SCAN, and a calculation can end in one that is up to 0.1 eV per atom above the lowest, with another gap and another ranking of the magnetic orders.", "The ground state's moments on uranium are the spins alone, without the orbital moments that spin–orbit coupling brings. The real moments on uranium, and their order, may be quite different, or they may vanish.", "r²SCAN puts the filled 5f levels of uranium too high and the empty ones too low, so the real gap may be much wider than r²SCAN's.", "The ground state's two gaps alone don't show whether spin–orbit coupling has inverted the bands.", "r²SCAN+rVV10 can choose the wrong magnetic order, or give one to a crystal that really has none."], "caution": "Some of these results are doubtful; see the notes after them.", "structure": {"cell": {"a": 3.928, "c": 22.121}, "sites": [["U", "3a", 0, 0, 0], ["H", "3a", 0, 0, 0.3332], ["Te", "3a", 0, 0, 0.5742], ["Te", "3a", 0, 0, 0.7587]], "relaxed_in": "r²SCAN+rVV10", "starting_structure": "a calculated one from the Alexandria database"}, "values": {"electron_mass_mₑ": 3.3, "electron_masses_by_direction_mₑ": {"in the ab plane": 2.3, "along c": 25}, "electron_density_of_states_mass_mₑ": 4.4, "effective_density_of_conduction_states_at_300_K_per_cm3": 2.3e+20, "distance_to_the_next_conduction_band_of_its_spin_eV": 0.2, "hole_mass_mₑ": 8.7, "hole_masses_by_direction_mₑ": {"in the ab plane": 6.3, "along c": 33}, "hole_density_of_states_mass_mₑ": 11, "effective_density_of_valence_states_at_300_K_per_cm3": 8.6e+20, "distance_to_the_next_valence_band_of_its_spin_eV": 0.0}, "ground_state": {"method": "r²SCAN+rVV10", "program": "dft", "energy_above_hull_meV_per_atom": 94, "magnetic_order": "antiferromagnetic"}, "notes_on_the_results": {"notes": ["The gap of these bands, 0.20 eV, is well under HSE06's, 0.86, so their edges may be other states than the real ones, or have other shapes.", "The remaining notes are on the crystal's structure and ground state.", "The crystal's relaxation began in space group Cm with 4 atoms in the primitive cell, and ended within 0.03 Å of the higher symmetry of space group R3m.", "In its magnetic order, a distortion strains the crystal by up to 0.2% and shifts atoms by up to 0.02 Å, which is averaged out in the structure that is given."], "on_the_method": {"known_error": "We have no test on magnets or on bands as narrow as its electrons' and holes', whose masses depend strongly on the functional, and whose real carriers often hop as small polarons."}}, "run_times": {"this_property": ["r²SCAN+rVV10 single point with band energies, 5 runs (16 atoms, 128 k-points, spin-polarised): from 22 s (bands at 48 k-points) to 70 s (bands at 320 k-points) on 16 vCPUs (AMD EPYC), summing to 4.3 min.", "BoltzTraP2, band interpolation and Boltzmann transport (16 atoms, 18 bands, 559 irreducible k-points): 8 s on 4 vCPUs (AMD EPYC).", "Together these used 70 vCPU-minutes."]}}